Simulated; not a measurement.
{"film": "NbSi2", "face": "NbSi₂(10-12)", "precursor": "NbBr5", "co_reactants": ["SiH4", "H2"], "about": "A calculated cycle of thermal atomic layer deposition (ALD), in growth on one face of the film itself, so it says nothing of nucleation on another material. Its values are calculated, and use a measurement only where they say so. The precursor and the process may never have been tried, and volatility wasn't calculated. * marks an adsorbed species, (g) a gas and (s) a solid. Formulas show which atoms are joined, and no multiple bonds.", "caveat": "In rev-vdW-DF2's tests of this slab with Cl, CO and an adatom, a finer k-mesh than the energies' moved an energy of adsorption by up to 0.006 eV (0.5%), a wider cell (where the site was the same) by 0.01 eV (1.0%), and more held layers by 0.03 eV (2.5%), where the percentages are of those energies' mean size.", "series": ["Thermal ALD on NbSi₂(10-12) with SiH4 and then H2, in which the metal's precursor changes", "Thermal ALD on NbSi₂(10-12) from NbBr5, in which the co-reactant changes", "Thermal ALD from NbBr5 and SiH4 and then H2, in which the film or its face changes"], "conditions": "NbBr5 at 10 Pa for 2 s, then SiH4 at 100 Pa for 10 s, then H2 at 100 Pa for 10 s, each followed by 5 s in vacuum.", "method": {"slab": "The slab was cut from the crystal at rev-vdW-DF2's lattice (a = 4.810, c = 6.607 Å), and is 7.6 Å thick, with its lowest 52% of atoms held and Si outermost. In rev-vdW-DF2 it had the lowest surface energy, by only 1 to 3%, of 24 endings of 6 low-index faces that aren't polar, each in its smallest cell, at chemical potentials midway between those of the film's equilibria with its two neighbouring solids.", "dft": "Plane-wave PAW DFT in our DFT code. Each adsorbed fragment and each step was calculated alone on a slab about 11 to 14 Å wide. Learned potentials proposed poses and paths, and rev-vdW-DF2 gave the structures and the adsorbates' harmonic vibrations. r²SCAN+rVV10, optB88-vdW and RPBE are single points on those. optB88-vdW is close kin to rev-vdW-DF2, so their agreement shows little. RPBE has no dispersion, and can leave a molecule unbound on those structures, which acts as a false barrier to its landing, so its kinetics means little for bulky precursors.", "network": "The steps were listed by rule: the loss of each ligand, the scissions of small fragments, chosen transfers of H and of ligands, and the ways to volatile products. A step outside that list may be faster. A metal complex or silane that any of our cycles doses is taken only in the pose in which it lands, even where a step makes it on the face. Some have a form that is lower by 0.2 to about 2 eV, so such a step can be far too slow.", "rates": "Harmonic transition-state theory, on the adsorbates' own modes less a saddle's lowest, with those under 50 cm⁻¹ raised to that, and ideal gases with their full entropy. There's no tunnelling, and equivalent paths count once. Diffusion and a molecule's landing in its adsorbed state are assumed to have no barrier. An atom joins or leaves a solid, with no barrier, as a bare adatom. On a flat face a lone one usually lies well above the solid, so the last ligand may leave more easily at a real step or island. A metal atom can also do so with one of the face's O, as at a kink, and in a further run with one halogen. Either can give etching, which may or may not be real. Where DFT's layers of a compound film's own elements, or of Al or Zn, gather into islands, atoms also pass straight between those and the solids, which can speed etching as well as growth, though a step's values are a lone adatom's. Other atoms first have to leave theirs.", "simulation": "Our own mean-field rate equations, with 15 sites a nm² and nothing fitted to measurements, ran from the clean face for up to 100 cycles. Residues can go on building up for thousands, so even a growth that isn't marked as still changing may later fall, or stop. By-products never return, one with a metal, Si or B but no C or H leaves no faster than its vapour pressure in that functional allows (where it isn't also a reactant, and the calculated solids and 100 Pa of O2 can make it up; RPBE's is often many powers of ten above the others', and can give false etching), and the face keeps its structure. In a cycle, residues stay on top and block the face, and a solid that their chemical potentials favour is only noted. The precursor was also run by itself, on the steps that all its cycles on this face share, and once more with its metal's carbides, nitrides, oxides and phosphides free to grow and one atomic layer of the film within reach. Any carbon of its own can also become graphite, with no barrier, in a third such run, and in no other. In those three its own O, and its N except on a nitride, are crowded as its other fragments are. No other solid has a surface of its own, so the model can miss the growth of an oxide that ends a real window. The cycles ended sooner only where they repeated exactly, or were very slow to integrate. Any others are marked as still changing if their deposit varied by over 5% plus 0.005 atoms a nm² in the last 30, unless they swing. A swing's mean can depend on the time steps. The metal and each calculated compound of the film's two elements can grow, with no barrier to nucleation or to mixing, though a bare metal atom reaches a compound only through its pure solid, and one atomic layer of the earlier film can react in each cycle, or in the whole of a reactant's run by itself. Many windows rest on that depth. Si or B that nothing takes up stays adsorbed, so its dose limits itself by assumption. Bare foreign adatoms that are under 1e-20 a site name no solid, unless the face also holds islands of them, or bare carbon chains.", "crowding": "A fragment's binding weakens as in DFT's layers of it, or of one with the same two or more atoms other than H, and steeply beyond the densest, which a small cell can make too sharp for a large ligand. Any other, and NH3, is raised by the layer's spreading pressure times its van der Waals footprint, and if it's volatile by at most its binding. Any attraction in DFT's layers is left out, unless single atoms gather into islands. A gas with a calculated vapour pressure counts as volatile above 1e-4 Pa, a sharp switch that can itself start or stop the growth. Only this cycle's own layers lend their curves, so another cycle on this face may crowd the same fragment differently. A molecule that may lie on top of the layer takes almost no room, so one that evaporates slowly can pile up past a layer. A metal complex's saddle is raised as its reactants are, and any other by the mean of its two sides. There are no hydrogen bonds between unlike species, so NH3 and H2O are hindered too much. In 5678 of our rev-vdW-DF2 calculations of a fragment or a saddle in a layer of another, made after this rule was chosen, the mean rise was 0.52 eV, and 0.80 eV by this rule, whose mean error was 0.50 eV (77% of the rises' mean size). 40% of those layers were of O, CO, Cl or F, and 75% on pure metals. A full layer can jam, since a step's products need their whole size in it, which can give a false lack of growth. Growth can be very sensitive to those sizes: making one residue 7% smaller cut one cycle's a hundredfold, and giving fragments that differ only in H their own sizes, in place of one, moved some onsets by over 200 K, in several functionals alike. The model also assumes that H crowds only H, that bare metal atoms crowd only each other, that a co-reactant's own O, N, halogen, Si, B, Al or Zn species crowd only each other (but for O beside a halide or oxide precursor), and that all the rest crowd each other. In DFT's layers those groups do crowd each other. The assumption stands in for a real layer's defects and for reactions on top of it, so the groups' amounts can add up to more than a real face holds. One further run has a single group."}, "checks_against_measurements": ["This model missed our pass mark against published processes (70% of each outcome right, and temperatures within 50 K, better than guessing their median and 75% in order). So did an earlier version, whose cases guided its changes. It ran at its own doses, on flat faces, and is fitted to no case, but wasn't built blind to any. Growth counted, self-limited or not, at any temperature that the paper tried, unless one foreign solid stayed favoured. The figures are rev-vdW-DF2's. Its new cases are too few for a pass. Of 6 processes that grew the metal, it grew it in 3, but all of those are just old cases with one more dose. In 6 that grew an oxide or a nitride, it grew no metal, but nothing else either. For 7 precursors, its temperatures of decomposition were a mean 219 K from the published ones (42% of the absolute temperature; +162 K with its sign), or 120 K (23%; +40 K) if their carbon can become graphite, against 85 K for guessing their median. Many of the published ones are only upper bounds, and one is disputed. On the old cases, which are no test of the changes, it grew the metal in 19 of the 24 that did (RPBE in 4, and rev-vdW-DF2 in 2 if every adsorbate crowds every other), and wrongly in 3 of the 11 that didn't. It was off by 78 K (16%; +58 K) in 18 lowest reported temperatures of growth, against 47 K for guessing, and by 267 K (50%; +255 K) in 8 of decomposition, or 126 K (24%; +37 K) with graphite, against 86 K. Temperatures outside 50 to 650 °C count as those ends, and without graphite 9 of the 15 precursors didn't decompose below 650 °C. Most of the processes that grew the metal burn the ligands of Ru, Rh or Ir, and none confirms the model's growth from a chloride, or of a silicide or an aluminide.", "Against the tabulated enthalpies of 26 whole reactions of 12 precursors (halides, carbonyls and RuO₄), for each molecule of precursor, the mean absolute error was 1.57 eV (47% of the mean size) in rev-vdW-DF2, 1.59 (47%) in r²SCAN+rVV10, 1.94 (57%) in optB88-vdW and 1.76 (52%) in RPBE. Every one was too far uphill in every method, so the methods' spread doesn't show this error. VASP repeated three of them in all but RPBE, and was a further 0.05 to 0.36 eV uphill (2% to 13% of the error). In rev-vdW-DF2, 93 differences between them of over 0.3 eV (5.1 on average) were 15% off, and 95% had the right sign. So rev-vdW-DF2 missed our pass mark (0.5 eV and 15%). For 3 that burn two precursors' ligands, the mean absolute error was 5.53 eV (8.9% of the mean size) in rev-vdW-DF2, 4.46 (7.1%) in r²SCAN+rVV10, 5.67 (9.1%) in optB88-vdW and 4.88 (7.8%) in RPBE. So rev-vdW-DF2 missed our pass mark (the same).", "Against 15 barriers of small molecules on Ru, Rh, Ir and NiAl, derived from measurements (three are those of functionals that match molecular beams, one of them RPBE), the mean absolute error was 0.41 eV (46% of the mean size) in rev-vdW-DF2, 0.50 (55%) in r²SCAN+rVV10, 0.35 (39%) in optB88-vdW and 0.16 (18%) in RPBE. On average rev-vdW-DF2 put the 7 from the gas 0.56 eV (77%) too low, the 5 splittings on the surface 0.29 eV (31%) too low and the 3 recombinations 0.28 eV (22%) too high. In rev-vdW-DF2, 29 differences between them of over 0.2 eV (0.87 on average) were 58% off, and 86% had the right sign. So rev-vdW-DF2 missed our pass mark (0.2 eV and 25%, with differences under 50% off and 85% right in sign). RPBE met it. Trends between faces are barely tested. No measured case had a halogen, a precursor or a large ligand, or was on Mo or a silicide.", "Against 9 binding energies of H, O and small molecules on Ru, Rh and Ir, derived from measurements, the mean absolute error was 0.33 eV (29% of the mean size) in rev-vdW-DF2, 0.49 (43%) in r²SCAN+rVV10, 0.33 (29%) in optB88-vdW and 0.29 (25%) in RPBE. In rev-vdW-DF2, all of them were too strong. RPBE's error is mostly that of NH₃ and two alkanes, which it binds too weakly or not at all. In rev-vdW-DF2, 7 differences between them of over 0.2 eV (0.61 on average) were 25% off, and 100% had the right sign. So rev-vdW-DF2 missed our pass mark (0.2 eV and 25%, with differences under 50% off and 85% right in sign). Trends between faces are barely tested. No measured case had a halogen, a precursor or a large ligand, or was on Mo or a compound."], "this_network": {"fragments": 26, "steps": {"with a saddle": 27, "with no saddle on their lowest proposed path": 5, "with an estimated top": 3, "dropped, since a fragment of theirs falls apart by itself": 1}, "layers": 6}, "how_steps_are_given": "Each functional's list is the reaction energy and the barrier (electronic, in eV), and log10 of the rate constant per second at 200, 300 and 400 °C. All are for the bare face, and count from reactants that lie apart, so crowding changes them. A rate is the constant times each reactant's coverage, and a landing's is for one site at its dose's pressure. The bonds and the prefactor are rev-vdW-DF2's, and the prefactor goes with the electronic barrier at 300 °C. The lists of fastest steps rank only scissions, chosen transfers and desorption, and not additions or most other reverse steps, which may be faster.", "cycle": {"simulation": "rev-vdW-DF2's at 75 °C", "outcome": "self-limited growth", "its last cycle's balance for each Nb atom, to two figures, without traces but with side reactions, which an endless supply of gas can make huge": "6.2 NbBr5(g) + 12 SiH4(g) → 0.023 Nb5Si3(s) + 0.87 NbSi2(s) + 5.2 NbBr4(g) + 10 SiH3Br(g) + 8.7 H2(g)", "doubt": "For its gases to leave at 75 °C, the model's crowding has to weaken their binding: NbBr4's by at least 1.9 eV. On a real face they may stay, or react in another way.", "route": "One closed route along that cycle's net flows, for one unit of NbSi2. Others run beside it, so its net reaction needn't be the balance. On balance this route takes up no H2.", "net": {"reaction": "NbBr5(g) + 7 SiH4(g) → NbSi2(s) + 5 SiH3Br(g) + 13/2 H2(g)", "electronic energy, and free energy at 200, 300 and 400 °C with each gas at 1 bar, in eV": {"rev-vdW-DF2": [-2.05, -4.12, -4.51, -4.92], "r²SCAN+rVV10": [-2.01, -4.08, -4.48, -4.89], "optB88-vdW": [-1.41, -3.48, -3.88, -4.29], "RPBE": [-1.56, -3.63, -4.02, -4.43]}, "agreement": "The functionals agree on the sign at 300 °C, where they differ by up to 0.63 eV, or 15% of its mean size.", "by_other_methods": {"about": "Enthalpy at 298 K, partly from measurement. The gases and the solid's free atoms are in each method, in Gaussians, with rev-vdW-DF2's vibrations. The atoms condense by their elements' measured enthalpies of sublimation (CRC Handbook, 2000), and a compound forms from its elements in rev-vdW-DF2. It has no spin–orbit coupling, whose lowering of a heavy atom would put deposition further downhill. No rate or simulation uses it. Against the tabulated enthalpies of 12 reductions of gaseous halides and oxides by H₂, the mean absolute error was 0.46 eV (20% of the mean size) in ωB97M-V, 0.55 (23%) in ωB97M(2) and 0.35 (15%) in CCSD(T). So ωB97M-V missed our pass mark (0.5 eV and 15%). On the 26 reactions by which the slabs' methods were checked, the mean absolute error was 0.72 eV (21% of the mean size) in ωB97M-V, 0.85 (25%) in ωB97M(2) and 0.32 (9.4%) in CCSD(T). On the 3 that burn ligands, the mean absolute error was 1.68 eV (2.7% of the mean size) in ωB97M-V, 1.68 (2.7%) in ωB97M(2) and 0.32 (2.1%) in CCSD(T) (on the 1 that gave a value). No scored case had Rh or Ir.", "enthalpy_at_25_°C_eV": {"CCSD(T)": -3.19, "ωB97M-V": -3.49, "ωB97M(2)": -2.86}}}, "doses": [{"dose": "NbBr5", "sum": "NbBr5(g) + NbBr* → 2 NbBr3*", "steps": [{"step": "NbBr5(g) → NbBr5*", "rev-vdW-DF2": [-2.9, 0.0, 3.6, 3.5, 3.5], "r²SCAN+rVV10": [-2.97, 0.0, 3.6, 3.5, 3.5], "optB88-vdW": [-2.74, 0.0, 3.6, 3.5, 3.5], "RPBE": [-1.08, 0.0, 3.6, 3.5, 3.5]}, {"step": "NbBr5* → NbBr4* + Br*, with no saddle by assumption", "note": "Many starts of NbBr5* fell apart as they relaxed on the learned potential PET-MAD, so the simulation lets it split and rejoin with no saddle, beside any path that has one. DFT didn't test that.", "reaction_energy_eV": {"rev-vdW-DF2": -0.97, "r²SCAN+rVV10": -1.09, "optB88-vdW": -0.92, "RPBE": -1.0}}, {"step": "NbBr4* → NbBr3* + Br*", "rev-vdW-DF2": [-0.6, 0.13, 11.1, 11.3, 11.5], "r²SCAN+rVV10": [-0.83, 0.11, 11.3, 11.5, 11.7], "optB88-vdW": [-0.65, 0.14, 11.1, 11.3, 11.5], "RPBE": [-0.64, 0.12, 11.3, 11.5, 11.6], "bonds_at_the_saddle": "Nb–Br 3.33 Å", "log10_prefactor": 12.5}, {"step": "NbBr* + Br* → NbBr2*", "rev-vdW-DF2": [0.02, 0.39, 8.3, 9.0, 9.5], "r²SCAN+rVV10": [0.15, 0.48, 7.4, 8.3, 8.9], "optB88-vdW": [0.01, 0.38, 8.4, 9.1, 9.6], "RPBE": [0.54, 0.54, 6.7, 7.8, 8.6], "bonds_at_the_saddle": "Nb–Br 3.42 Å", "log10_prefactor": 12.5}, {"step": "NbBr2* + Br* → NbBr3*", "rev-vdW-DF2": [0.19, 0.54, 7.6, 8.6, 9.3], "r²SCAN+rVV10": [0.04, 0.6, 6.9, 8.1, 8.8], "optB88-vdW": [0.11, 0.49, 8.1, 9.1, 9.7], "RPBE": [-0.16, 0.14, 11.8, 12.1, 12.3], "bonds_at_the_saddle": "Nb–Br 3.38 Å", "log10_prefactor": 13.4}]}, {"dose": "SiH4", "sum": "2 NbBr3* + 7 SiH4(g) → NbSi2(s) + NbBr* + 5 SiH3Br(g) + 13/2 H2(g)", "steps": [{"step": "NbBr3* → NbBr2* + Br*", "times": "2", "rev-vdW-DF2": [-0.19, 0.36, 9.0, 9.7, 10.2], "r²SCAN+rVV10": [-0.04, 0.56, 6.9, 7.9, 8.6], "optB88-vdW": [-0.11, 0.38, 8.8, 9.5, 10.0], "RPBE": [0.16, 0.31, 9.6, 10.1, 10.5], "bonds_at_the_saddle": "Nb–Br 3.38 Å", "log10_prefactor": 12.8}, {"step": "NbBr2* → NbBr* + Br*", "times": "2", "rev-vdW-DF2": [-0.02, 0.38, 9.0, 9.7, 10.2], "r²SCAN+rVV10": [-0.15, 0.32, 9.6, 10.2, 10.6], "optB88-vdW": [-0.01, 0.38, 9.0, 9.7, 10.2], "RPBE": [-0.54, 0.0, 13.0, 13.1, 13.1], "bonds_at_the_saddle": "Nb–Br 3.42 Å", "log10_prefactor": 13.0}, {"step": "SiH4(g) → SiH4*", "times": "7", "rev-vdW-DF2": [-0.85, 0.0, 5.2, 5.1, 5.1], "r²SCAN+rVV10": [-0.91, 0.0, 5.2, 5.1, 5.1], "optB88-vdW": [-0.69, 0.0, 5.2, 5.1, 5.1], "RPBE": [-0.22, 0.0, 4.1, 3.8, 3.6]}, {"step": "NbBr* → Nb* + Br*", "rev-vdW-DF2": [0.74, 1.02, 1.5, 3.4, 4.7], "r²SCAN+rVV10": [0.55, 1.09, 0.8, 2.8, 4.3], "optB88-vdW": [0.78, 1.05, 1.2, 3.2, 4.5], "RPBE": [0.98, 1.2, -0.4, 1.8, 3.4], "bonds_at_the_saddle": "Nb–Br 3.50 Å", "log10_prefactor": 12.4}, {"step": "SiH4* → SiH3* + H*", "times": "7", "rev-vdW-DF2": [-0.51, 0.03, 13.0, 13.1, 13.1], "r²SCAN+rVV10": [-0.61, 0.04, 13.0, 13.1, 13.1], "optB88-vdW": [-0.59, 0.05, 13.0, 13.0, 13.1], "RPBE": [-0.5, 0.04, 13.0, 13.1, 13.1], "bonds_at_the_saddle": "Si–H 1.98 Å", "log10_prefactor": 13.3}, {"step": "SiH3* → SiH2* + H*", "times": "7", "rev-vdW-DF2": [-0.4, 0.15, 12.4, 12.5, 12.6], "r²SCAN+rVV10": [-0.42, 0.2, 11.9, 12.1, 12.3], "optB88-vdW": [-0.23, 0.34, 10.4, 10.9, 11.2], "RPBE": [-0.38, 0.17, 12.2, 12.3, 12.5], "bonds_at_the_saddle": "Si–H 2.27 Å", "log10_prefactor": 13.9}, {"step": "SiH2* → SiH* + H*", "times": "2", "rev-vdW-DF2": [-0.38, 0.03, 13.0, 13.1, 13.1], "r²SCAN+rVV10": [-0.47, 0.01, 13.0, 13.1, 13.1], "optB88-vdW": [-0.39, 0.04, 13.0, 13.1, 13.1], "RPBE": [-0.31, 0.08, 12.7, 12.8, 12.8], "bonds_at_the_saddle": "Si–H 1.97 Å", "log10_prefactor": 13.3}, {"step": "SiH2* + Br* → SiH2Br*", "times": "5", "note": "Its lowest proposed path had no saddle. Any further barrier is the height of a pose on that path over the lowest one.", "rev-vdW-DF2": [0.6, 0.76, 4.2, 5.6, 6.6], "r²SCAN+rVV10": [0.63, 0.9, 2.8, 4.5, 5.6], "optB88-vdW": [0.6, 0.7, 4.8, 6.2, 7.1], "RPBE": [0.55, 0.79, 3.9, 5.4, 6.4], "log10_prefactor": 12.3}, {"step": "SiH* → Si* + H*", "times": "2", "rev-vdW-DF2": [0.01, 0.75, 6.1, 7.4, 8.3], "r²SCAN+rVV10": [0.0, 0.91, 4.4, 6.0, 7.1], "optB88-vdW": [-0.05, 0.79, 5.7, 7.1, 8.1], "RPBE": [0.01, 0.77, 5.9, 7.2, 8.2], "bonds_at_the_saddle": "Si–H 1.95 Å", "log10_prefactor": 14.0}, {"step": "SiH2Br* + H* → SiH3Br*", "times": "5", "rev-vdW-DF2": [0.54, 0.54, 7.1, 8.2, 9.1], "r²SCAN+rVV10": [0.64, 0.64, 6.0, 7.4, 8.3], "optB88-vdW": [0.47, 0.47, 7.9, 8.9, 9.6], "RPBE": [0.47, 0.49, 7.9, 8.9, 9.6], "bonds_at_the_saddle": "Si–H 1.89 Å", "log10_prefactor": 13.0}, {"step": "SiH3Br* → SiH3Br(g)", "times": "5", "rev-vdW-DF2": [1.01, 1.01, 6.2, 8.0, 9.2], "r²SCAN+rVV10": [1.03, 1.03, 6.0, 7.9, 9.1], "optB88-vdW": [0.85, 0.85, 7.9, 9.4, 10.4], "RPBE": [0.23, 0.23, 13.0, 13.1, 13.1], "log10_prefactor": 16.9}, {"step": "2 H* → H2*", "times": "13/2", "note": "Its top is the highest of several saddles.", "rev-vdW-DF2": [0.68, 1.35, -0.7, 1.9, 3.7], "r²SCAN+rVV10": [0.78, 1.51, -2.5, 0.4, 2.5], "optB88-vdW": [0.68, 1.31, -0.3, 2.2, 4.0], "RPBE": [0.61, 1.27, 0.1, 2.6, 4.3], "bonds_at_the_saddle": "H–H 0.77 Å", "log10_prefactor": 13.7}, {"step": "H2* → H2(g)", "times": "13/2", "rev-vdW-DF2": [0.23, 0.23, 13.0, 13.1, 13.1], "r²SCAN+rVV10": [0.3, 0.3, 12.4, 12.8, 13.1], "optB88-vdW": [0.16, 0.16, 13.0, 13.1, 13.1], "RPBE": [0.02, 0.02, 13.0, 13.1, 13.1], "log10_prefactor": 15.1}, {"step": "Nb* → Nb(s)", "reaction_energy_eV": {"rev-vdW-DF2": -0.3, "r²SCAN+rVV10": 0.05, "optB88-vdW": -0.34, "RPBE": -0.16}}, {"step": "1/2 Nb(s) + Si* → 1/2 NbSi2(s)", "times": "2", "reaction_energy_eV": {"rev-vdW-DF2": -0.68, "r²SCAN+rVV10": -0.78, "optB88-vdW": -0.56, "RPBE": -0.66}}]}]}, "competing_reactions": {"fastest_steps_of_each_reactant_and_ligand": {"NbBr5*": [{"step": "NbBr5* → NbBr4* + Br*, with no saddle by assumption", "values": "as above"}, {"step": "NbBr5* → NbBr4* + Br*", "rev-vdW-DF2": [-0.97, 0.13, 11.3, 11.5, 11.7], "r²SCAN+rVV10": [-1.09, 0.11, 11.5, 11.7, 11.9], "optB88-vdW": [-0.92, 0.13, 11.3, 11.6, 11.7], "RPBE": [-1.0, 0.12, 11.5, 11.7, 11.8], "bonds_at_the_saddle": "Nb–Br 3.16 Å", "log10_prefactor": 12.7}, {"step": "NbBr5* + Si* → NbBr4* + SiBr*", "note": "In DFT further bonds parted beyond its top.", "rev-vdW-DF2": [-0.81, 0.44, 8.2, 9.0, 9.6], "r²SCAN+rVV10": [-0.91, 0.48, 7.8, 8.7, 9.3], "optB88-vdW": [-0.7, 0.51, 7.4, 8.3, 9.0], "RPBE": [-0.93, 0.52, 7.4, 8.3, 9.0], "bonds_at_the_saddle": "Nb–Br 3.48 Å, Br–Si 3.39 Å", "log10_prefactor": 12.9}, {"step": "NbBr5* → NbBr5(g)", "rev-vdW-DF2": [2.9, 2.9, -11.9, -6.7, -3.1], "r²SCAN+rVV10": [2.97, 2.97, -12.7, -7.4, -3.7], "optB88-vdW": [2.74, 2.74, -10.2, -5.3, -1.9], "RPBE": [1.08, 1.08, 7.4, 9.2, 10.5], "log10_prefactor": 18.7}], "SiH4*": [{"step": "SiH4* → SiH3* + H*", "values": "as above"}, {"step": "SiH4* → SiH4(g)", "rev-vdW-DF2": [0.85, 0.85, 7.3, 8.8, 9.9], "r²SCAN+rVV10": [0.91, 0.91, 6.7, 8.3, 9.4], "optB88-vdW": [0.69, 0.69, 9.1, 10.3, 11.1], "RPBE": [0.22, 0.22, 13.0, 13.1, 13.1], "log10_prefactor": 16.3}, {"step": "SiH4* + Br* → SiH3* + HBr*", "note": "Its top isn't a converged saddle, but is held where a learned potential's was.", "rev-vdW-DF2": [1.25, -5.3, -2.0, 0.4], "r²SCAN+rVV10": [1.33, 1.86, -5.7, -2.3, 0.1], "optB88-vdW": [1.13, 1.78, -4.8, -1.6, 0.7], "RPBE": [0.99, 1.72, -4.2, -1.1, 1.1], "log10_prefactor": 14.0}], "H2*": [{"step": "H2* → H2(g)", "values": "as above"}, {"step": "H2* → 2 H*", "note": "Its top is the highest of several saddles.", "rev-vdW-DF2": [-0.68, 0.67, 6.6, 7.8, 8.7], "r²SCAN+rVV10": [-0.78, 0.73, 6.0, 7.3, 8.3], "optB88-vdW": [-0.68, 0.63, 7.0, 8.2, 9.1], "RPBE": [-0.61, 0.65, 6.8, 8.0, 8.9], "bonds_at_the_saddle": "H–H 0.77 Å", "log10_prefactor": 13.7}, {"step": "H2* + Br* → HBr* + H*", "rev-vdW-DF2": [1.09, 1.46, -1.4, 1.1, 3.0], "r²SCAN+rVV10": [1.16, 1.52, -2.1, 0.6, 2.5], "optB88-vdW": [1.04, 1.44, -1.2, 1.3, 3.1], "RPBE": [0.88, 1.45, -1.3, 1.3, 3.1], "bonds_at_the_saddle": "H–H 1.31 Å, H–Br 1.55 Å", "log10_prefactor": 14.0}]}, "the_precursor_alone": {"about": "One dose and purge of the precursor on the clean face at 400 °C, in rev-vdW-DF2's simulation.", "gases_given_off_less_taken_up_per_nm2": {"NbBr4(g)": 230, "NbBr5(g)": -230, "Br2(g)": 87, "SiBr2(g)": 6.0, "SiBr4(g)": 4.0, "Br(g)": 0.072}, "left_on_each_nm2": {"Br*": 6.5}, "doubt": "For its gases to leave at 400 °C, the model's crowding has to weaken their binding: Br2's by at least 1.8 eV. On a real face they may stay, or react in another way.", "one_of_its_routes": "NbBr5(g) → NbBr4(g) + 1/2 Br2(g)", "steps": [{"step": "NbBr5(g) → NbBr5*", "values": "as above"}, {"step": "NbBr5* → NbBr4* + Br*, with no saddle by assumption", "values": "as above"}, {"step": "NbBr4* → NbBr4(g)", "rev-vdW-DF2": [3.36, 3.36, -16.3, -10.3, -6.1], "r²SCAN+rVV10": [3.32, 3.32, -15.8, -9.9, -5.7], "optB88-vdW": [3.16, 3.16, -14.2, -8.5, -4.6], "RPBE": [1.64, 1.64, 2.0, 4.8, 6.8], "log10_prefactor": 19.3}, {"step": "2 Br* → Br2(g)", "times": "1/2", "note": "No minimum was found for Br2*, whose pieces stand for it.", "rev-vdW-DF2": [4.04, 4.04, -26.6, -19.3, -14.2], "r²SCAN+rVV10": [4.4, 4.4, -30.5, -22.5, -16.9], "optB88-vdW": [4.01, 4.01, -26.3, -19.0, -13.9], "RPBE": [3.23, 3.23, -18.0, -12.2, -8.1], "log10_prefactor": 16.2}]}, "by_thermodynamics": {"about": "Each reactant's most favourable overall reaction by itself or with the film, whatever its rate, among the calculated solids and this network's gases, by rev-vdW-DF2's free energy at 300 °C.", "NbBr5": {"reaction": "1.321 NbSi2(s) + NbBr5(g) → 0.4643 Nb5Si3(s) + 5/4 SiBr4(g)", "electronic energy, and free energy at 200, 300 and 400 °C with each gas at 1 bar, in eV": {"rev-vdW-DF2": [-0.17, -0.28, -0.3, -0.32], "r²SCAN+rVV10": [-0.36, -0.48, -0.5, -0.52], "optB88-vdW": [-0.18, -0.3, -0.32, -0.34], "RPBE": [-0.28, -0.39, -0.41, -0.43]}, "agreement": "The functionals agree on the sign at 300 °C, where they differ by up to 0.20 eV, or 52% of its mean size."}, "SiH4": {"reaction": "SiH4(g) → Si(s) + 2 H2(g)", "electronic energy, and free energy at 200, 300 and 400 °C with each gas at 1 bar, in eV": {"rev-vdW-DF2": [-0.24, -0.74, -0.84, -0.94], "r²SCAN+rVV10": [-0.18, -0.69, -0.78, -0.88], "optB88-vdW": [-0.2, -0.7, -0.8, -0.9], "RPBE": [0.0, -0.51, -0.6, -0.7]}, "agreement": "The functionals agree on the sign at 300 °C, where they differ by up to 0.24 eV, or 32% of its mean size."}, "H2": "none"}, "decomposition_in_the_gas": {"method": "Single points in Gaussian bases in our DFT code, on PBE0-D3(BJ) structures, for the single steps that a search with the learned potential OrbMol-v2 found likeliest. Saddles have transition-state theory's rates, and bonds that break without one a ceiling, from rejoining at every collision. The rates are for 10 Pa of the vapour in 100 Pa of N2, and are forward ones alone, so less is lost where the products rejoin. Surfaces, chains and routes of several steps aren't counted, and can be far faster. Against 5 measured rates of silanes' and aluminium alkyls' eliminations at high pressure, the rates were off by a mean factor of 18.1 in ωB97M-V, 19.8 in PBE0-D3(BJ) and 86.0 in r²SCAN-D4. As free-energy barriers, in ωB97M-V, 8 differences between them of over 0.2 eV (0.68 on average) were 29% off, and 100% had the right sign. So ωB97M-V missed our pass mark (tenfold, with differences under 50% off and 85% right in sign). No transition metal's rate was checked, nor the slowing at low pressure. These rates aren't in the simulation.", "NbBr5": {"fastest_at_400_°C": "NbBr5 → NbBr4 + Br", "doubts": ["Some of these results are doubtful; see the notes after them."], "log10 of a ceiling on the calculated channels' forward rate per second at 200, 300 and 400 °C": {"ωB97M-V": [-3.3, -0.5, 1.4], "PBE0-D3(BJ)": [-6.2, -2.6, -0.3], "r²SCAN-D4": [-8.3, -4.1, -1.5], "ωB97M(2)": [-6.5, -2.8, -0.4], "CCSD(T)": [-5.9, -2.4, -0.1]}, "notes_on_the_results": {"doubts": ["ωB97M-V's energy of NbBr5 → NbBr4 + Br is 27 kJ/mol below CCSD(T)'s 224 (both electronic), so the main value is unsure."]}}, "SiH4": {"fastest_at_400_°C": "SiH4 → SiH2 + H2", "doubts": ["This molecule is one of the check's. At 837 °C and high pressure, ωB97M-V's rate for single molecules is 7.4 times too slow."], "log10 of the calculated channels' forward rate per second at 200, 300 and 400 °C": {"ωB97M-V": [-13.9, -9.4, -6.3], "PBE0-D3(BJ)": [-14.8, -10.2, -6.9], "r²SCAN-D4": [-15.2, -10.5, -7.2], "ωB97M(2)": [-14.9, -10.2, -7.0], "CCSD(T)": [-14.4, -9.8, -6.7]}}, "H2": {"fastest_at_400_°C": "H2 → 2 H", "log10 of a ceiling on the calculated channels' forward rate per second at 200, 300 and 400 °C": {"ωB97M-V": [-39.8, -31.6, -25.8], "PBE0-D3(BJ)": [-38.0, -30.1, -24.5], "r²SCAN-D4": [-39.4, -31.3, -25.6], "ωB97M(2)": [-39.8, -31.6, -25.8], "CCSD(T)": [-40.2, -31.9, -26.1]}}}}, "simulated_growth": {"about": "Simulated every 25 °C. Growth is the metal's atoms a nm² in the last cycle, and counts from 0.15. It's unlimited, as in chemical vapour deposition, if it's over 30 or if a dose of the precursor by itself still deposits over a quarter as much after 200 to 1,900 s of it, on the shared steps, which lack any traps or routes that this cycle's add. That deposit may then still be changing, by tenfold or more. What one reactant deposits otherwise is named at about that share, and etching is a net loss of the metal. Such rates assume an endless supply of gas. Self-limited growth needn't be saturated, since the cycle may clear the residues that stop a reactant by itself. A window is where growth is self-limited, the metal's share of the deposit is within 9 at.% of the film's, the precursor doesn't go on depositing with its residues, and no foreign solid is named. One is named only if it's favoured at the end of every dose (in unlimited growth, of the precursor's), among the elements and the incomplete set of compounds, nearly all binary, that were calculated. The face also has to hold over one atom a nm² of each of its foreign elements, even if only in whole ligands, so a solid may be favoured within a window too. Of several, the one that gains most for each of its atoms is named, though another may be more stable. Where the cycles swing, and no solid passes that test in all of them, one that passes it in over half of them is named. All four functionals put every checked deposition from a halide, a carbonyl or RuO4 too far uphill, by about half of its enthalpy's mean size, so a lack of growth, or etching, may be false even where they agree.", "doubt": "NbBr4 leaves as fast as its vapour pressure in the model allows at 50 to 100 °C in rev-vdW-DF2; 50 to 75 °C in r²SCAN+rVV10; 100 to 150 °C in optB88-vdW. That rate is an upper bound, and the pressure can be several powers of ten off, so any etching, onset or end of growth there is unsure. Whether the film grows up to 400 °C in rev-vdW-DF2 is reversed if a metal atom can join or leave the film with one halogen, as at a kink. In rev-vdW-DF2 at 175 to 400 °C a dose converts or removes nearly all of the main solid in the one layer within reach, so with a deeper reach it might go on. Near or below the simulated amounts of Br* and Si*, DFT's layers rebuild the face or react, so their saturation is unsure, and a real face may go on reacting. Whether rev-vdW-DF2 has a window rests on which adsorbates are assumed to crowd each other.", "rev-vdW-DF2": {"outcomes": {"50 °C": "no growth of NbSi2", "75 °C": "self-limited growth", "100 to 150 °C": "no growth of NbSi2", "175 to 650 °C": "etching; a dose converts or removes nearly all of the main solid within reach, so the amounts may depend on that assumed depth"}, "°C": [100, 150, 200, 250, 300, 350, 400], "Nb in a cycle": [0, 0, -1.7, -5.0, -5.0, -5.0, -5.0], "Si in a cycle": [0, 0, -3.5, -10, -10, -10, -10], "Nb from the precursor alone": [0, "etches all within reach", "etches all within reach", "etches all within reach", "etches all within reach", "etches all within reach", "etches all within reach"], "at_50_°C_where_the_cycles_give_no_growth": {"left_on_each_nm2": {"H*": 10, "NbBr*": 4.6, "SiH*": 3.9, "NbBr2*": 0.16}, "most_limiting_step": "NbBr* → Nb* + Br*, in the dose and purge of SiH4. Its barrier on the bare face is 1.02 eV. Made ten times faster both ways, it raises the growth a few cycles later from 0.049 to 0.24, the most of 13 tried that pile up no residue. Over the last 20 of 200 more cycles the mean growth is 0.21 with that haste, and 0.049 without. It makes a bare adatom, which real growth may not need."}}, "r²SCAN+rVV10": {"outcomes": {"50 to 100 °C": "no growth of NbSi2", "125 to 150 °C": "no growth of NbSi2; a dose converts or removes nearly all of the main solid within reach, so the amounts may depend on that assumed depth", "175 to 650 °C": "etching; a dose converts or removes nearly all of the main solid within reach, so the amounts may depend on that assumed depth"}, "°C": [100, 150, 200, 250, 300, 350, 400], "Nb in a cycle": [0, -0.03, -1.5, -5.0, -5.0, -5.0, -5.0], "Si in a cycle": [-0.0093, -0.06, -2.9, -10, -10, -10, -10], "Nb from the precursor alone": [0, -0.063, "etches all within reach", "etches all within reach", "etches all within reach", "etches all within reach", "etches all within reach"], "at_150_°C_where_the_cycles_give_no_growth": {"left_on_each_nm2": {"H*": 3.7, "Si*": 3.4, "Br*": 2.7, "SiH*": 1.9}}}, "optB88-vdW": {"outcomes": {"50 °C": "no growth of NbSi2", "150 °C": "no growth of NbSi2", "175 to 650 °C": "etching; a dose converts or removes nearly all of the main solid within reach, so the amounts may depend on that assumed depth"}, "°C": [100, 150, 200, 250, 300, 350, 400], "Nb in a cycle": [1.6, 0, -2.9, -5.0, -5.0, -5.0, -5.0], "Si in a cycle": [2.9, 0, -5.7, -10, -10, -10, -10], "Nb from the precursor alone": [0, "etches all within reach", "etches all within reach", "etches all within reach", "etches all within reach", "etches all within reach", "etches all within reach"], "at_50_°C_where_the_cycles_give_no_growth": {"left_on_each_nm2": {"NbBr*": 4.8, "H*": 4.0, "SiH*": 3.9, "Si*": 0.062}}}, "RPBE": {"outcomes": {"50 to 75 °C": "no growth of NbSi2", "100 °C": "no growth of NbSi2; a dose converts or removes nearly all of the main solid within reach, so the amounts may depend on that assumed depth", "125 °C": "no growth of NbSi2", "150 to 175 °C": "etching", "200 to 650 °C": "etching; a dose converts or removes nearly all of the main solid within reach, so the amounts may depend on that assumed depth"}, "°C": [100, 150, 200, 250, 300, 350, 400], "Nb in a cycle": [-0.13, -0.38, -3.6, -5.0, -5.0, -5.0, -5.0], "Si in a cycle": [-0.27, -0.76, -7.3, -10, -10, -10, -10], "Nb from the precursor alone": ["etches all within reach", "etches all within reach", "etches all within reach", "etches all within reach", "etches all within reach", "etches all within reach", "etches all within reach"], "at_125_°C_where_the_cycles_give_no_growth": {"left_on_each_nm2": {"Si*": 2.5, "H*": 2.0, "Br*": 1.9, "SiH*": 1.6}}}, "rev-vdW-DF2, if every adsorbate crowds every other": {"50 °C": "no growth of NbSi2", "75 °C": "self-limited growth, off the film's composition", "100 °C": "no growth of NbSi2, with solid Nb3Br8 favoured", "125 to 175 °C": "no growth of NbSi2", "200 °C": "no growth of NbSi2; a dose converts or removes nearly all of the main solid within reach, so the amounts may depend on that assumed depth", "225 to 425 °C": "etching; a dose converts or removes nearly all of the main solid within reach, so the amounts may depend on that assumed depth", "450 to 650 °C": "no growth of NbSi2"}, "rev-vdW-DF2, if a metal atom can join or leave the film with one halogen, as at a kink": {"50 to 75 °C": "self-limited growth, off the film's composition", "100 to 150 °C": "etching", "175 to 650 °C": "etching; a dose converts or removes nearly all of the main solid within reach, so the amounts may depend on that assumed depth"}}, "one_simulated_cycle": {"about": "Cycle 19 of rev-vdW-DF2's simulation at 75 °C, on each nm². Only the largest amounts are given.", "doses": [{"dose": "NbBr5", "gases_given_off_less_taken_up": {"NbBr5(g)": -2.5, "NbBr4(g)": 2.1, "H2(g)": 0.16, "SiH4(g)": 0.12}, "left_after_its_purge": {"H*": 7.6, "SiBr*": 2.9, "NbBr*": 2.5, "SiH*": 2.2, "NbBr3*": 1.3}, "change_in_solids": {"NbSi2(s)": -0.93, "Nb5Si3(s)": 0.19}}, {"dose": "SiH4", "gases_given_off_less_taken_up": {"SiH4(g)": -5.3, "SiH3Br(g)": 4.2, "H2(g)": 3.1}, "left_after_its_purge": {"H*": 8.3, "SiH*": 3.9, "NbBr*": 2.9, "NbBr2*": 0.79, "Br*": 0.59, "NbBr3*": 0.084}, "change_in_solids": {"NbSi2(s)": 1.5, "Nb5Si3(s)": -0.26, "Nb3Si2(s)": -0.027}}, {"dose": "H2", "gases_given_off_less_taken_up": {"H2(g)": 0.3, "SiH4(g)": 0.26}, "left_after_its_purge": {"H*": 6.7, "SiH*": 3.9, "NbBr*": 2.7, "NbBr2*": 0.81, "Br*": 0.72, "NbBr3*": 0.09}, "change_in_solids": {"NbSi2(s)": -0.25, "Nb5Si3(s)": 0.076}}]}, "simulated_window_up_to_400_°C": {"rev-vdW-DF2": "75 °C", "r²SCAN+rVV10": "none", "optB88-vdW": "75 to 125 °C", "RPBE": "none", "agreement": "The functionals disagree on whether there is one.", "rev-vdW-DF2, if every adsorbate crowds every other": "none", "rev-vdW-DF2, if a metal atom can join or leave the film with one halogen, as at a kink": "none", "caveat": "Within rev-vdW-DF2's window, a long dose of the precursor by itself favours solid Nb3Br8. It might go on decomposing on that solid, which the model can't show, so a real window may end far lower."}}